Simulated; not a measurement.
{"formula": "InP3O9", "space_group": "Cc", "property": "lattice thermal conductivity", "of": {"temperature_K": 600}, "method": {"name": "the phonons' Boltzmann equation with three-phonon, four-phonon and isotope scattering, and wave-like tunnelling between branches, on forces from r²SCAN", "program": "The DFT code, phono3py 4.13 and FourPhonon 1.3, with our own scripts for the force constants", "known_error": "In our test of r²SCAN near 300 K on 7 crystals with such strongly damped phonons, it was typically a factor of 1.4 from the measured value, and mostly too low."}, "notes": ["The crystal is taken as perfectly ordered, and any mixing of its elements on one kind of site, as in a solid solution, would usually lower the conductivity, and greatly if their masses differ widely.", "The conductivity is a mean over directions, for the perfect lattice as it is at 0 K, whether or not that survives to this temperature.", "The force constants were fitted to the forces in 142 randomly displaced supercells, with Born charges found by perturbation theory with r²SCAN.", "The strongest bonds set the cubic forces' share, which says little of a loosely held atom.", "The carriers' medians are weighted by the heat that each mode carries, and that of the free path needn't be the product of the other two. These medians follow whichever modes still carry the heat, so more scattering can raise them.", "Branches are counted from the lowest at each wavevector.", "The phonons' mesh has 210 wavevectors, and a listed mode's share of the heat is that of all its equivalent wavevectors together. The modes nearest Γ also stand for the longer waves that the mesh misses, so their shares, and those of the lowest frequencies, depend on the mesh. The four-phonon rates are sampled at random, so the lifetime and share of a mode that is scattered mostly that way can be far off.", "Tunnelling between branches is in the conductivity, and is left out of the shares of the heat and of the medians.", "The grains' walls are taken to scatter every phonon. The values by axis within one grain have the bulk crystal's tunnelling.", "An element's sites are numbered in the order in which the structure lists them.", "Wavevectors q are in the reciprocal axes of the conventional cell.", "The remaining notes are on the crystal's structure and ground state.", "The gap in r²SCAN is typically 20 to 30% too narrow, by our tests."], "caution": "Some of these results are doubtful; see the notes after them.", "values": {"conductivity_W_per_m_K": 1.2, "conductivity_by_axis_W_per_m_K": {"a": 1.2, "b": 1.2, "c": 1.3}, "principal_conductivities_W_per_m_K": [1.0, 1.2, 1.4], "isotopically_pure_conductivity_W_per_m_K": 1.2, "conductivity_in_100_nm_grains_W_per_m_K": 1.1, "conductivity_by_axis_within_one_100_nm_grain_W_per_m_K": {"a": 1.2, "b": 1.1, "c": 1.3}, "frequency_below_which_heat_is_carried_in_100_nm_grains_cm-1": {"50%": 51, "90%": 506}, "percent_of_heat_by_the_lowest_three_branches_in_100_nm_grains": 60, "lattice_thermal_diffusivity_mm2_per_s": 0.45, "isochoric_heat_capacity_MJ_per_m3_K": 2.62, "heat_carriers": {"median_free_path_nm": 4.5, "median_speed_km_per_s": 2.5, "median_lifetime_ps": 2.0, "percent_of_heat_capacity_that_carries_half_the_heat": 0.41}, "frequency_below_which_heat_is_carried_cm-1": {"50%": 47, "90%": 482}, "percent_of_heat_by_frequency_cm-1": {"0 to 100": 71, "100 to 200": 8, "200 to 300": 4, "300 to 400": 2, "400 to 500": 5, "500 to 600": 1, "600 to 700": 1, "700 to 800": 2, "over 800": 5}, "percent_of_heat_by_branch": {"1": 24, "2": 20, "3": 20, "4": 2, "5": 2, "6": 2, "7 to 78": 31}, "modes_that_carry_the_most_heat": [{"branch": 3, "at": "q = (0, 0, 1/5)", "equivalent_wavevectors": 2, "frequency_cm-1": 39, "speed_km_per_s": 4.4, "lifetime_ps": 7.0, "percent_of_heat": 6.1}, {"branch": 3, "at": "q = (0, 1/7, 0)", "equivalent_wavevectors": 2, "frequency_cm-1": 39, "speed_km_per_s": 5.1, "lifetime_ps": 5.7, "percent_of_heat": 5.4}, {"branch": 2, "at": "q = (0, 1/7, 0)", "equivalent_wavevectors": 2, "frequency_cm-1": 27, "speed_km_per_s": 3.5, "lifetime_ps": 7.6, "percent_of_heat": 3.5}, {"branch": 1, "at": "q = (0, 1/7, 0)", "equivalent_wavevectors": 2, "frequency_cm-1": 23, "speed_km_per_s": 3.2, "lifetime_ps": 8.4, "percent_of_heat": 3.2}, {"branch": 1, "at": "q = (1/3, 1/7, −1/5)", "equivalent_wavevectors": 4, "frequency_cm-1": 33, "speed_km_per_s": 2.7, "lifetime_ps": 5.7, "percent_of_heat": 3.1}, {"branch": 2, "at": "q = (0, 1/7, 1/5)", "equivalent_wavevectors": 4, "frequency_cm-1": 37, "speed_km_per_s": 3.1, "lifetime_ps": 4.4, "percent_of_heat": 3.1}, {"branch": 1, "at": "q = (0, 1/7, 1/5)", "equivalent_wavevectors": 4, "frequency_cm-1": 29, "speed_km_per_s": 2.4, "lifetime_ps": 7.2, "percent_of_heat": 3.0}, {"branch": 1, "at": "q = (1/3, 0, −1/5)", "equivalent_wavevectors": 2, "frequency_cm-1": 24, "speed_km_per_s": 2.7, "lifetime_ps": 9.5, "percent_of_heat": 3.0}], "heat_capacity_weighted_anharmonic_linewidth_percent_of_frequency": 7.7, "that_linewidth_without_four_phonon_scattering_percent": 3.9, "cubic_forces_at_classical_thermal_displacements_percent_of_harmonic": 18, "four_phonon_percent_of_heat_carrying_phonons_scattering": 48, "tunnelling_percent_of_conductivity": 59}, "structure": {"cell": {"a": 13.616, "b": 6.611, "c": 9.703, "beta": 127.56}, "sites": [["In", "4a", 0, 0.2352, 0], ["P", "4a", 0.1447, 0.1045, 0.8289], ["P", "4a", 0.2438, 0.4291, 0.7293], ["P", "4a", 0.355, 0.0835, 0.671], ["O", "4a", 0.0367, 0.1198, 0.831], ["O", "4a", 0.1359, 0.0478, 0.2086], ["O", "4a", 0.1605, 0.4167, 0.0973], ["O", "4a", 0.1685, 0.3211, 0.785], ["O", "4a", 0.2599, 0.2599, 0.6267], ["O", "4a", 0.27, 0.073, 0.0189], ["O", "4a", 0.3661, 0.4944, 0.8902], ["O", "4a", 0.397, 0.0142, 0.3372], ["O", "4a", 0.4523, 0.1621, 0.6598]], "relaxed_in": "r²SCAN", "starting_structure": "a calculated one from the Materials Project"}, "ground_state": {"method": "r²SCAN", "program": "dft", "energy_above_hull_meV_per_atom": 0, "magnetic_order": "none"}, "notes_on_the_results": {"notes": ["The direction of the lowest principal value lies 12° from the normal to b and c.", "The conductivity would be 50% higher without four-phonon scattering, and unchanged in the relaxation-time approximation.", "Our own correction for the longest sound waves, which phono3py's mesh samples poorly, gives 8% of the conductivity.", "Tunnelling isn't calculated again for the mean values without four-phonon scattering, with one isotope of each element and in grains, but is held at 0.69 W/(m K).", "By the fitted force constants, the lowest optical mode at Γ is 75 cm⁻¹, with 71% of its kinetic energy on O (18% on O6 and 15% on O1), 18% on In and 11% on P; and the lowest mode of the waves that double the cell, at q = (0, 0, 1/2), is 51 cm⁻¹, with 51% of its kinetic energy on O, 27% on In and 23% on P (11% on P2).", "At 600 K its phonons are strongly damped. Heat then also shifts their frequencies, which is left out, and can change the value by a third or more.", "A separate calculation of its harmonic spectrum, by frozen waves, found no imaginary mode at its own wavevectors."]}, "run_times": {"this_property": ["Drawing of randomly displaced supercells: 4 s on 4 vCPUs (AMD EPYC).", "r²SCAN single point, 138 runs: from 7 s (104 atoms, 2 k-points) to 34 s (130 atoms, 4 k-points) on 16 vCPUs, summing to 30 min.", "r²SCAN single point, 8 runs (78 atoms, 2 k-points): 14 to 19 s each on 4 vCPUs (AMD EPYC), summing to 2.1 min.", "r²SCAN DFPT permittivity and Born charges with their ground state (26 atoms, 36 k-points, further k-points of its own for the field's response): 20 s on 16 vCPUs (AMD EPYC).", "phono3py and FourPhonon, phonon Boltzmann transport with three-phonon scattering and randomly sampled four-phonon processes, after a fit of force constants to given forces (26 atoms, 210 three-phonon q-points): 18 min on 16 vCPUs (Intel Xeon).", "Together these used 13 vCPU-hours."]}}